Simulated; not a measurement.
{"material": "amorphous SiO₂/largely crystalline HfO₂ with an oxide layer of 75% Y and 25% Sc", "family": "dipole layers between amorphous silica and largely crystalline hafnia", "design": {"dopant": "Y", "codopant": "Sc", "share": 25}, "added_cations_1e14_per_cm2": {"Sc": 1.81, "Y": 5.44}, "method": "Learned potentials made this structure. NEP89 quenched the two films, and PET-MAD relaxed them, and then, with every mass set to 25 u, melted the middle of the stack at 5000 K, held it at 3200 K for 4.5 ps, cooled it to 1400 K in 9 ps and then to 100 K, and relaxed it. r²SCAN at 500 eV (PAW, Γ point, dipole correction) then relaxed it for up to 12 steps, towards 0.12 eV/Å. Atoms tagged 0 stayed where the potentials put them, and those tagged 2 moved as one body. The undoped stacks' and crystalline oxides' values were calculated beforehand in the DFT code, with the same PAW files. A threshold shift is the vacuum step of a blank, which is the same stack with a layer of HfO₂, less this stack's.", "check_against_measurements": "This method missed its check: for six elements, differences between mean shifts were 0.32 V off, where 0.25 was allowed and predicting no change gives 0.44. That supports a large change's direction, and not its size. The other quantities are unchecked. Measured with Sc alone, in other stacks: −0.05 V for a whole film of its oxide, with fixed charge taken out (Adachi et al., ECS Transactions 11(4), 157, 2007). Measured with Y alone, in other stacks: −0.14 V for 0.1 nm of its oxide, and −0.22 V for 0.7 nm (Zheng et al., IEEE Transactions on Electron Devices, 2022).", "limits": "There is no silicon channel, gate metal or fixed charge, and the layer was put at the interface by hand. The potentials have no explicit long-range electrostatics. PET-MAD's energies favour large dipoles more than r²SCAN's do, so it probably exaggerates differences between layers. The slab's free faces can set its gap. The melt's height is fixed by an assumed volume for each oxide, which the added thickness mostly repeats.", "note": "This is one small glass. Its step scatters from glass to glass by 0.6 to 1.2 V, depending on the layer, so only the mean of many is a prediction. A state's shares are as the DFT code divides it among the atoms, and another division would give other shares.", "zero_of_the_shifts": "The blank only adds HfO₂ to HfO₂, which should shift nothing, yet its vacuum step lies 0.26 ± 0.05 V from that of the stack with no layer, for an unknown cause. So the zero of these shifts is unsure by about that much, and those from the blank were mostly more negative than the measured ones.", "threshold_shift_of_all_cells_V": {"mean": -0.371, "standard_error": 0.071, "cells": 128, "mean_from_the_stack_with_no_layer": -0.106}, "r2SCAN": {"vacuum_step_hafnia_less_silica_eV": 0.144, "slab_gap_eV": 3.715, "highest_filled_state_shares": {"Si": 0.0, "O": 0.96, "Hf": 0.04, "Y": 0.0, "Sc": 0.0}, "lowest_empty_state_shares": {"Si": 0.17, "O": 0.67, "Hf": 0.01, "Y": 0.14, "Sc": 0.01}, "threshold_shift_V": -1.688, "largest_force_left_eV_per_angstrom": 0.067, "dopants": {"Sc": {"effective_coordination_number": 4.23, "oxygen_bond_angstrom": 2.014, "share_of_its_oxygens_on_Si": 0.62, "share_of_its_oxygens_on_Hf": 0.25}, "Y": {"effective_coordination_number": 5.37, "oxygen_bond_angstrom": 2.253, "share_of_its_oxygens_on_Si": 0.31, "share_of_its_oxygens_on_Hf": 0.77}}, "Si_O_Si_bridges": 42, "oxygens_on_one_Si": 12, "O_O_bonds": 0}, "structure_from_the_learned_potentials": {"cell_angstrom": [10.5, 10.5, 29.0], "elements": "Si O Si Si Si O O O O Si O O Si O O O O O Si O O Si O O Si Si O Si O Si O O O O Si O O Si O Si O O O Si Si O Si Si Si O Si O O O Si O O O O O O O O Si O O O O O Si O O Hf O Hf O O O O O O Hf O O O Hf Hf O Hf O O Hf Hf Hf O O Hf O Hf O O Hf Hf Hf O Hf O O O Hf O O Hf Hf Hf O O O O O O Hf O O Hf O O O O O O O O O O Hf O O Hf Hf O O O O Y O O Y O Y Y O Sc Y O O O Y Sc O O O O O", "tags": "00001001110001000001110011011001110110111000011011000011100110111100100022121212221221212222211121112112212222112212212112211122222111111211111111111111111111111111", "positions_angstrom": [[8.664, 9.329, 6.213], [10.185, 8.838, 6.152], [7.684, 6.596, 6.066], [7.259, 2.282, 8.492], [8.856, 8.354, 11.169], [2.057, 10.131, 6.134], [5.978, 1.662, 7.698], [2.76, 5.324, 11.213], [8.692, 7.872, 12.664], [2.836, 2.442, 9.042], [9.453, 3.037, 5.219], [3.985, 9.291, 7.609], [4.941, 5.082, 6.239], [10.492, 0.195, 9.604], [10.035, 4.465, 7.468], [1.264, 8.725, 8.198], [8.048, 9.364, 7.733], [1.68, 3.224, 8.265], [7.469, 8.053, 8.532], [6.157, 9.117, 14.051], [3.555, 7.291, 9.402], [3.628, 9.321, 11.331], [6.226, 5.941, 5.723], [8.746, 0.332, 5.603], [5.308, 4.411, 9.165], [3.859, 6.398, 10.73], [8.416, 2.32, 7.376], [9.211, 0.689, 10.508], [4.257, 3.183, 9.219], [5.539, 1.998, 6.152], [4.389, 0.881, 5.882], [3.927, 7.663, 11.838], [10.377, 8.252, 10.516], [8.082, 1.614, 9.77], [3.386, 0.126, 6.923], [0.146, 10.023, 14.133], [0.575, 4.734, 9.977], [2.026, 5.938, 6.087], [8.368, 9.917, 11.0], [7.894, 5.792, 15.619], [6.774, 3.724, 9.089], [6.88, 1.986, 5.23], [7.811, 8.13, 5.465], [4.512, 8.522, 8.91], [0.859, 4.606, 8.382], [9.823, 1.334, 11.925], [9.699, 0.688, 13.503], [1.22, 8.806, 6.576], [1.658, 4.113, 11.059], [5.165, 5.463, 10.418], [9.922, 4.499, 5.839], [8.8, 5.603, 5.444], [1.813, 5.718, 7.687], [5.887, 7.891, 8.392], [1.122, 8.979, 15.037], [2.264, 2.646, 10.589], [6.495, 5.14, 16.146], [4.932, 5.23, 7.843], [3.539, 5.602, 5.621], [2.161, 9.494, 10.659], [8.215, 0.118, 13.583], [0.9, 5.006, 5.323], [4.722, 9.539, 10.139], [0.844, 9.272, 9.694], [7.878, 7.696, 10.046], [7.965, 5.076, 14.18], [4.967, 3.49, 5.928], [1.839, 7.519, 5.833], [2.48, 8.782, 14.248], [8.409, 1.913, 5.805], [7.998, 6.759, 7.68], [3.024, 1.074, 8.167], [6.021, 5.206, 22.255], [7.133, 3.457, 21.965], [2.001, 1.086, 17.331], [9.854, 10.454, 21.767], [0.141, 4.428, 14.905], [7.464, 1.708, 23.779], [0.49, 7.132, 17.977], [4.655, 1.704, 23.731], [9.853, 3.45, 21.763], [3.357, 10.454, 23.354], [7.704, 2.82, 16.506], [1.885, 10.453, 21.962], [7.135, 10.459, 21.965], [9.642, 0.391, 19.5], [0.77, 1.704, 22.244], [5.788, 5.027, 20.132], [0.771, 8.704, 22.246], [2.213, 8.705, 23.776], [2.212, 1.706, 23.77], [8.609, 3.454, 23.352], [0.771, 5.203, 22.245], [0.525, 5.898, 16.348], [0.297, 7.588, 15.238], [0.562, 1.848, 20.151], [6.022, 8.708, 22.253], [3.11, 4.897, 19.766], [9.88, 7.166, 19.671], [5.823, 1.414, 15.326], [4.605, 10.457, 21.771], [4.411, 6.677, 19.636], [2.062, 8.462, 18.416], [8.608, 10.456, 23.354], [7.466, 5.205, 23.781], [1.319, 3.711, 19.503], [9.907, 1.705, 23.723], [4.656, 5.205, 23.729], [1.883, 6.954, 21.963], [6.019, 1.707, 22.254], [5.67, 6.584, 18.021], [5.386, 1.595, 20.047], [3.358, 6.953, 23.355], [3.355, 3.454, 23.354], [7.003, 0.906, 17.04], [9.852, 6.953, 21.763], [4.655, 8.704, 23.726], [3.415, 8.43, 19.932], [2.212, 5.204, 23.775], [0.77, 8.767, 20.025], [8.003, 9.943, 16.349], [8.611, 6.954, 23.354], [7.465, 8.71, 23.78], [0.618, 4.106, 17.734], [4.462, 3.356, 19.581], [8.194, 6.496, 18.989], [4.604, 6.954, 21.77], [9.907, 5.202, 23.72], [4.604, 3.454, 21.771], [1.884, 3.456, 21.958], [9.907, 8.699, 23.722], [8.906, 9.04, 19.175], [0.095, 1.057, 17.749], [2.811, 2.461, 18.687], [0.43, 5.377, 20.167], [4.696, 10.135, 19.655], [8.992, 5.213, 16.683], [7.133, 6.958, 21.97], [4.376, 5.648, 16.502], [6.334, 3.359, 14.959], [2.399, 5.363, 15.923], [5.924, 8.553, 20.079], [5.792, 10.132, 17.965], [5.135, 3.846, 17.8], [2.28, 3.777, 14.463], [1.852, 2.126, 15.71], [4.457, 4.032, 14.881], [7.124, 4.773, 18.304], [9.818, 2.039, 14.352], [7.197, 8.309, 17.991], [9.913, 2.848, 16.423], [3.105, 10.285, 18.376], [4.333, 8.314, 13.926], [6.127, 0.636, 13.284], [1.521, 9.571, 16.546], [4.136, 10.195, 12.549], [3.225, 6.918, 17.887], [9.331, 3.772, 13.152], [8.055, 8.769, 14.439], [7.058, 2.739, 13.225], [7.823, 7.362, 15.858], [4.69, 6.935, 15.156], [1.002, 3.912, 12.489], [8.11, 1.312, 18.782]]}, "structure_after_r2SCAN": {"cell_angstrom": [10.5, 10.5, 29.0], "elements": "Si O Si Si Si O O O O Si O O Si O O O O O Si O O Si O O Si Si O Si O Si O O O O Si O O Si O Si O O O Si Si O Si Si Si O Si O O O Si O O O O O O O O Si O O O O O Si O O Hf O Hf O O O O O O Hf O O O Hf Hf O Hf O O Hf Hf Hf O O Hf O Hf O O Hf Hf Hf O Hf O O O Hf O O Hf Hf Hf O O O O O O Hf O O Hf O O O O O O O O O O Hf O O Hf Hf O O O O Y O O Y O Y Y O Sc Y O O O Y Sc O O O O O", "tags": "00001001110001000001110011011001110110111000011011000011100110111100100022121212221221212222211121112112212222112212212112211122222111111211111111111111111111111111", "positions_angstrom": [[8.664, 9.329, 6.213], [10.185, 8.838, 6.152], [7.684, 6.596, 6.066], [7.259, 2.282, 8.492], [8.799, 8.31, 11.158], [2.057, 10.131, 6.134], [5.978, 1.662, 7.698], [2.682, 5.307, 11.17], [8.598, 7.839, 12.644], [2.819, 2.437, 9.06], [9.453, 3.037, 5.219], [3.985, 9.291, 7.609], [4.941, 5.082, 6.239], [10.43, 0.172, 9.565], [10.035, 4.465, 7.468], [1.264, 8.725, 8.198], [8.048, 9.364, 7.733], [1.68, 3.224, 8.265], [7.469, 8.053, 8.532], [5.938, 9.062, 13.968], [3.551, 7.281, 9.377], [3.534, 9.298, 11.315], [6.226, 5.941, 5.723], [8.746, 0.332, 5.603], [5.287, 4.41, 9.178], [3.791, 6.386, 10.721], [8.416, 2.32, 7.376], [9.147, 0.639, 10.48], [4.245, 3.172, 9.228], [5.539, 1.998, 6.152], [4.389, 0.881, 5.882], [3.806, 7.652, 11.824], [10.326, 8.228, 10.5], [8.036, 1.588, 9.753], [3.386, 0.126, 6.923], [-0.119, 10.0, 14.112], [0.519, 4.727, 9.952], [2.026, 5.938, 6.087], [8.301, 9.855, 10.906], [7.531, 5.756, 15.596], [6.761, 3.723, 9.091], [6.88, 1.986, 5.23], [7.811, 8.13, 5.465], [4.512, 8.522, 8.91], [0.859, 4.606, 8.382], [9.713, 1.271, 11.896], [9.458, 0.662, 13.46], [1.22, 8.806, 6.576], [1.564, 4.102, 11.062], [5.114, 5.454, 10.43], [9.922, 4.499, 5.839], [8.8, 5.603, 5.444], [1.813, 5.718, 7.687], [5.887, 7.891, 8.392], [0.825, 8.933, 15.002], [2.217, 2.646, 10.593], [6.139, 5.098, 16.126], [4.932, 5.23, 7.843], [3.539, 5.602, 5.621], [2.096, 9.486, 10.61], [7.981, 0.071, 13.458], [0.9, 5.006, 5.323], [4.677, 9.52, 10.162], [0.779, 9.254, 9.679], [7.853, 7.622, 10.028], [7.615, 5.023, 14.16], [4.967, 3.49, 5.928], [1.839, 7.519, 5.833], [2.201, 8.759, 14.231], [8.409, 1.913, 5.805], [7.998, 6.759, 7.68], [3.024, 1.074, 8.167], [5.485, 5.182, 22.2], [6.596, 3.432, 21.91], [1.568, 1.052, 17.325], [9.318, 10.43, 21.712], [-0.197, 4.395, 14.847], [6.927, 1.683, 23.724], [0.065, 7.082, 17.94], [4.118, 1.679, 23.676], [9.317, 3.425, 21.708], [2.82, 10.429, 23.299], [7.316, 2.79, 16.456], [1.348, 10.428, 21.907], [6.598, 10.434, 21.91], [9.185, 0.345, 19.442], [0.233, 1.679, 22.189], [5.301, 5.005, 20.077], [0.235, 8.679, 22.191], [1.676, 8.68, 23.721], [1.676, 1.682, 23.715], [8.072, 3.429, 23.297], [0.235, 5.178, 22.19], [0.173, 5.85, 16.327], [-0.007, 7.544, 15.187], [0.063, 1.828, 20.092], [5.486, 8.683, 22.198], [2.632, 4.88, 19.708], [9.415, 7.14, 19.612], [5.494, 1.397, 15.231], [4.069, 10.432, 21.716], [3.948, 6.672, 19.584], [1.612, 8.441, 18.377], [8.072, 10.432, 23.298], [6.929, 5.18, 23.726], [0.863, 3.692, 19.481], [9.37, 1.68, 23.668], [4.119, 5.181, 23.674], [1.347, 6.929, 21.908], [5.482, 1.682, 22.199], [5.234, 6.547, 17.976], [4.927, 1.579, 19.992], [2.821, 6.928, 23.3], [2.818, 3.429, 23.299], [6.608, 0.868, 16.968], [9.315, 6.928, 21.708], [4.119, 8.679, 23.671], [2.93, 8.414, 19.895], [1.676, 5.179, 23.72], [0.275, 8.764, 19.956], [7.63, 9.932, 16.26], [8.075, 6.93, 23.299], [6.929, 8.686, 23.725], [0.237, 4.064, 17.675], [3.994, 3.338, 19.532], [7.746, 6.458, 18.904], [4.068, 6.93, 21.715], [9.37, 5.178, 23.665], [4.068, 3.43, 21.716], [1.348, 3.431, 21.903], [9.371, 8.675, 23.667], [8.415, 9.003, 19.115], [-0.347, 1.007, 17.684], [2.35, 2.414, 18.694], [-0.078, 5.337, 20.106], [4.256, 10.119, 19.592], [8.647, 5.173, 16.632], [6.597, 6.933, 21.915], [4.0, 5.606, 16.479], [6.008, 3.356, 14.879], [2.045, 5.288, 15.905], [5.429, 8.507, 20.003], [5.377, 10.115, 17.893], [4.675, 3.836, 17.743], [1.963, 3.695, 14.462], [1.483, 2.059, 15.692], [4.124, 3.996, 14.799], [6.694, 4.715, 18.298], [9.5, 2.023, 14.295], [6.742, 8.262, 17.922], [9.518, 2.815, 16.379], [2.699, 10.25, 18.318], [4.085, 8.31, 13.96], [5.894, 0.613, 13.236], [1.132, 9.531, 16.515], [3.921, 10.207, 12.538], [2.795, 6.91, 17.821], [9.058, 3.794, 13.124], [7.831, 8.744, 14.413], [6.788, 2.708, 13.162], [7.465, 7.33, 15.8], [4.38, 6.879, 15.116], [0.823, 3.897, 12.446], [7.671, 1.294, 18.72]]}, "run_times": ["melt and quench of 2 cells with the learned potential PET-MAD, 64 runs (164 atoms): 2,374 to 6,176 s each on 4 vCPUs (AMD EPYC, Intel Xeon).", "r²SCAN relaxation, 128 runs (164 atoms): 116 to 1,543 s each on 16 vCPUs (AMD EPYC, Intel Xeon).", "HSE06 single point, 4 runs (164 atoms): 417 to 856 s each on 16 vCPUs (AMD EPYC, Intel Xeon)."]}